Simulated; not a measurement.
{"what": "the Si 2p and O 1s XPS lines at a defect", "defect": "a dangling bond on Si, backed by three Si (a model of the Pb1 centre)", "place": "1.1 Å into the Si from interface 2, Si(001) under SiO₂", "stack": "SiO₂ on Si(001) (model 2)", "series": ["XPS lines: the dangling bonds of one stack, in a stack of SiO₂ on Si(001) (model 2)"], "model": "The clean cell has 257 atoms and is 12.2 × 12.2 Å in the plane. It repeats 18 Å of Si and 12 Å of amorphous SiO₂, with no vacuum. In the plane the Si has r²SCAN's lattice constant (a = 5.444 Å). The film is one small, fully bonded network of about 2.2 g/cm³, which stands in for the glass. The channel's atoms with one, two and three bonds to O number 5, 4 and 3 at interface 1, and 3, 4 and 5 at interface 2. The cell is one of 48 networks that were annealed by switching bonds under a model of springs, with six H atoms on chosen sorts of site. The learned potential PET-MAD relaxed the lowest, and r²SCAN chose among eight for a low energy, a clean gap, a small field in the channel and a usual density. The cell was aged until 47 anneals and pushes with PET-MAD proposed nothing that r²SCAN put 0.01 eV lower. r²SCAN then relaxed its atoms and its period. A real interface has many local structures, and this is only one.", "method": "XPS binding energies by ΔSCF in VASP 6.6.1, with plane waves to 420 eV and PAW potentials, in the screened hybrid HSE06, the meta-GGA r²SCAN and the GGA PBEsol, each self-consistent. A binding energy is the total energy with one core electron taken from one atom, less the ground state's, with the atoms held. The valence electrons relax about the hole. The hole is spherical and has no spin, and the other core electrons are frozen, so there are no multiplets, spin–orbit splittings, satellites or widths. The structures were relaxed beforehand in our DFT code's HSE06. The runs have the one k-point (¼, ¼, ¼). The electron leaves the cell, and the hole's periodic images are removed by this study's own solution of Komsa and Pasquarello's model, with the layers' calculated optical permittivities. That leaves a lone hole at its nearest interface, with the thick layer on each side going on for ever, and with any layer of under 8.5 Å between them as it is. No layer has free carriers. The defect has the lowest form that a search found near its site, from starts that were built by rule or proposed by learned potentials. It's named as it was built, and its bonds show what it became. Only a few of the added and near atoms have a hole. Most near ones were picked for a bond to an added atom or for the largest change of their potential in our DFT code, so they aren't typical. Each charge has the spin that a search for lower electronic states found in our DFT code, and keeps it with the hole. Of the charges that stayed at the defect, those given are up to three that HSE06 has lowest as the Fermi level crosses the gap of Si, with the one at its top, and the neutral one of a bare O vacancy. None under −4 was tried, and those over +4 only for some impurities and added protons. The defect's own images are removed by that model too, with static permittivities, and its cell is lined up with the clean stack at the far atoms. The PAW files are H, O and Si_GW. VASP's warning from BRMIX comes once, as a charged cell's run starts from neutral atoms' densities, and is harmless there. Where mixing didn't settle, a run went on by direct minimisation, and any error from FEXCP is that first try's.", "known_errors": "Against measurements, this study's HSE06 values (r²SCAN's at metals) were off on average by 0.32 eV (28.4%) in 55 shifts of atoms at interfaces or defects (with the right sign in 50 of the 51 of 0.3 eV or more), 0.33 eV (12.1%) in 16 shifts between layers (with the right sign in 16 of the 16 of 0.3 eV or more) and 0.42 eV (42% of a typical shift of 1 eV) in 38 lines counted from another element's or from a metal's Fermi level. Our marks are 25% with nine right signs in ten for each of the first two groups, and 0.5 eV for the third. By those, the first misses. Without GeO₂'s values, whose miss led us to change Ge's PAW file, the first group was 0.29 eV (26.6%) off, and the first misses. 49 more measured values have no calculated one. A measured peak's assignment to a bonding is itself often inferred, and some were measured on another shell, as Ga's and Ge's 3d. Of the shifts in the first two groups, Si's 36 were 0.20 eV (10.8%) off; O's 12 were 0.50 eV (32.1%) off. As a test of the frozen core, HSE06's shifts between gas molecules were set against all-electron ΔSCF in PySCF: Si 2p was, on average over 5 shifts, 0.26 eV (12%) too large; O 1s was, on average over 15 shifts, 0.02 eV (1%) off. In r²SCAN, a cell of twice the area moved six shifts in three clean stacks by up to 0.04 eV (4% of a shift of 1 eV), and a 4 × 4 mesh of k-points by up to 0.01. A shift between two layers includes this model's interface dipole. Its error can only be judged from the band offsets, which have the functional's own error too. In our DFT code's HSE06 its barrier for holes from Si into amorphous SiO₂, as a mean over its interfaces, is 0.73 eV (16%) under the median of 4 laboratories' measurements. Over this study's defects the size checks average 0.02, 0.03 and 0.07 eV at charges 0, ±1 and ±2 (about 9, 3 and 6% of the initial-state changes), though far-reaching forms have none. At ±3 and ±4, where few have one, the correction for the defect's images averages 0.4 eV (25%). No higher charge has one, so those are the least sure. ", "notes": ["An unpaired electron splits the lines of the atoms that it lies on, and the values are of the mean.", "No value is given where it wasn't run, as r²SCAN's hole had drawn electrons into an empty level. That is so in HSE06 for Si10 in charge +1 and Si10 in charge 0.", "No value is given where the hole pulls an empty level under the filled ones, and draws electrons into it, which sudden photoemission need not do. That is so in r²SCAN and PBEsol for Si10 in charge +1 and Si10 in charge 0."], "conventions": "A shift is positive where the binding energy is higher, and counts from a layer's mean line in the clean stack: Si 2p from that of the Si and O 1s from that of the amorphous SiO₂. A mean line is that of the layer's regular inner atoms, with their mean initial state and the mean screening of up to three of them. A shift's initial-state part is that of the core's Kohn–Sham level in the ground state, and its final-state part is the rest, which comes from how the hole is screened. Each binding energy is calculated as a difference from the same line in a gas, and put on an absolute scale by the measured Si 2p at 107.3 eV in SiH₄ (as given in Ozaki, arXiv:1607.05544, 2016) and O 1s at 539.9 eV in H₂O (as given in Huang, J. Chem. Theory Comput., 20, 7990, 2024). A shift uses no measured value. The valence edge of Si is its bulk's, at the layer's middle in the clean stack, in each functional's own bands, and a crystal's includes spin–orbit coupling. Its distance from this cell's last filled level is our DFT code's, with r²SCAN's for PBEsol. A measurement from the Fermi level is higher by that level's height over the edge. An IAO charge is an atom's charge in our DFT code's intrinsic atomic orbitals, in HSE06, without the hole. Atoms keep their numbers in the clean stack. A depth counts from the plane that divides two layers, which an interface's own atoms can lie on either side of. Both interfaces are Si(001) under SiO₂. Added atoms follow the last. A change is an atom's binding energy with the defect, less its own in the clean stack. Places in Å count from the defect's centre, with z across the layers. A size check is what a cell of twice the area, relaxed again, would add to a line's initial-state part, going by the potential at that atom in our DFT code's HSE06. The values don't include it.", "mean_lines_of_the_clean_stack": [{"line": "Si 2p", "layer": "Si", "inner_atoms": 90, "of_which_a_hole_counts_in_the_mean": 1, "shift_eV": "the zero", "Si 2p binding energy from the valence edge of Si, eV": {"HSE06": 99.14, "r²SCAN": 99.29, "PBEsol": 99.61}, "standard_deviation_of_their_initial_state_shifts_in_PBEsol_eV": 0.09, "slope_of_the_layer's_initial_state_shifts_along_z_in_PBEsol_eV_per_nm": -0.01, "part of the line that is screening by the other layers, in the continuum model, eV": 0.02}, {"line": "Si 2p", "layer": "amorphous SiO₂", "inner_atoms": 15, "of_which_a_hole_counts_in_the_mean": 3, "shift_eV": {"HSE06": 4.08, "r²SCAN": 4.19, "PBEsol": 3.8}, "Si 2p binding energy from the valence edge of Si, eV": {"HSE06": 103.22, "r²SCAN": 103.48, "PBEsol": 103.42}, "standard_deviation_of_their_initial_state_shifts_in_PBEsol_eV": 0.16, "slope_of_the_layer's_initial_state_shifts_along_z_in_PBEsol_eV_per_nm": 0.08, "part of the line that is screening by the other layers, in the continuum model, eV": -0.25}, {"line": "O 1s", "layer": "amorphous SiO₂", "inner_atoms": 32, "of_which_a_hole_counts_in_the_mean": 3, "shift_eV": "the zero", "O 1s binding energy from the valence edge of Si, eV": {"HSE06": 532.24, "r²SCAN": 532.57, "PBEsol": 532.74}, "standard_deviation_of_their_initial_state_shifts_in_PBEsol_eV": 0.11, "slope_of_the_layer's_initial_state_shifts_along_z_in_PBEsol_eV_per_nm": 0.08, "part of the line that is screening by the other layers, in the continuum model, eV": -0.23}], "the_same_atoms_in_the_clean_stack": [{"atom": "Si10", "place": "1.1 Å into the Si from interface 2", "bonds_angstrom": {"H139": 1.471, "Si11": 2.349, "Si20": 2.35, "Si6": 2.413}, "iao_charge": 0.03, "Si 2p shift, eV": {"HSE06": 0.17, "r²SCAN": 0.18, "PBEsol": 0.13}, "parts_of_PBEsol's_shift_eV": {"initial_state": -0.21, "final_state": 0.34}}, {"atom": "O227", "place": "1.4 Å into the amorphous SiO₂ from interface 2", "bonds_angstrom": {"Si156": 1.623, "Si6": 1.636}, "bond_angles_degrees": [145], "iao_charge": -0.9, "O 1s shift, eV": {"HSE06": -0.31, "r²SCAN": -0.32, "PBEsol": -0.32}, "parts_of_PBEsol's_shift_eV": {"initial_state": 0.22, "final_state": -0.54}}], "with_the_defect": [{"charge": "+1", "net_spin_moment_mu_B": 0, "Fermi levels at which our DFT code's HSE06 has it lowest of the charges that stayed at the defect, in eV over the valence edge of Si where that layer comes nearest, in a gap of 1.13 eV": [0.0, 0.05], "place": "1.4 Å into the Si from interface 2", "atoms_with_a_hole": [{"atom": "Si10", "which": "0.0 Å from the defect's centre", "place": "1.4 Å into the Si from interface 2", "bonds_angstrom": {"Si11": 2.297, "Si20": 2.327, "Si6": 2.443}, "bond_angles_degrees": [111, 116, 122], "iao_charge": 0.15, "size_check_eV": 0.01}, {"atom": "O227", "which": "3.5 Å from the defect's centre", "place": "1.4 Å into the amorphous SiO₂ from interface 2", "bonds_angstrom": {"Si6": 1.619, "Si156": 1.637}, "bond_angles_degrees": [142], "iao_charge": -0.9, "O 1s shift, eV": {"HSE06": 0.19, "r²SCAN": 0.08, "PBEsol": 0.02}, "parts_of_PBEsol's_shift_eV": {"initial_state": 0.66, "final_state": -0.64}, "change_eV": {"HSE06": 0.5, "r²SCAN": 0.39, "PBEsol": 0.34}, "parts_of_PBEsol's_change_eV": {"initial_state": 0.44, "final_state": -0.1}, "size_check_eV": 0.01}], "near_atoms_angstrom": {"Si10": [0.0, 0.0, 0.0], "Si11": [1.14, -1.61, 1.17], "Si20": [0.12, 2.06, 1.07], "Si6": [-2.03, -0.75, -1.14], "O138": [-2.47, -2.12, -0.42], "Si27": [-1.9, 1.5, 2.22], "O137": [-3.2, 0.27, -0.69], "O185": [1.97, -1.17, -2.36], "Si29": [-0.74, -2.17, 2.47], "O227": [-1.92, -1.01, -2.73], "O178": [-1.07, 2.23, -2.48], "Si175": [1.21, -3.56, -0.1], "O217": [0.96, 0.98, -3.66], "Si16": [-3.67, 1.21, 0.59], "Si18": [-2.27, -3.07, 0.9], "Si40": [-1.31, -0.28, 3.71], "Si22": [3.04, -0.94, 2.39]}, "PBEsol's initial-state changes of the near atoms' lines, with no hole, eV": {"Si10 2p": 1.36, "Si11 2p": 0.55, "Si20 2p": 0.66, "Si6 2p": 0.5, "O138 1s": 0.44, "Si27 2p": 0.58, "O137 1s": 0.42, "O185 1s": 0.41, "Si29 2p": 0.53, "O227 1s": 0.44, "O178 1s": 0.25, "Si175 2p": 0.36, "O217 1s": 0.26, "Si16 2p": 0.31, "Si18 2p": 0.33, "Si40 2p": 0.31, "Si22 2p": 0.32}}, {"charge": "0", "net_spin_moment_mu_B": 1, "hirshfeld_spins_in_dft's_HSE06": {"Si10": 0.57}, "Fermi levels at which our DFT code's HSE06 has it lowest of the charges that stayed at the defect, in eV over the valence edge of Si where that layer comes nearest, in a gap of 1.13 eV": [0.06, 1.12], "place": "1.1 Å into the Si from interface 2", "atoms_with_a_hole": [{"atom": "Si10", "which": "0.0 Å from the defect's centre", "place": "1.1 Å into the Si from interface 2", "bonds_angstrom": {"Si11": 2.329, "Si20": 2.347, "Si6": 2.397}, "bond_angles_degrees": [105, 110, 116], "iao_charge": -0.1, "size_check_eV": 0.0}, {"atom": "O227", "which": "3.4 Å from the defect's centre", "place": "1.4 Å into the amorphous SiO₂ from interface 2", "bonds_angstrom": {"Si156": 1.622, "Si6": 1.636}, "bond_angles_degrees": [145], "iao_charge": -0.9, "O 1s shift, eV": {"HSE06": -0.35, "r²SCAN": -0.36, "PBEsol": -0.37}, "parts_of_PBEsol's_shift_eV": {"initial_state": 0.19, "final_state": -0.56}, "change_eV": {"HSE06": -0.04, "r²SCAN": -0.04, "PBEsol": -0.05}, "parts_of_PBEsol's_change_eV": {"initial_state": -0.03, "final_state": -0.02}, "size_check_eV": 0.0}], "near_atoms_angstrom": {"Si10": [0.0, 0.0, 0.0], "Si11": [0.94, -1.63, 1.38], "Si20": [-0.07, 1.95, 1.3], "Si6": [-2.09, -0.77, -0.88], "O185": [1.88, -1.28, -2.19], "O137": [-3.3, 0.23, -0.44], "O138": [-2.57, -2.15, -0.17], "O178": [-1.21, 2.19, -2.26], "O227": [-2.08, -1.06, -2.49], "Si27": [-2.04, 1.49, 2.48], "Si29": [-0.85, -2.23, 2.72], "O217": [0.82, 0.91, -3.46], "Si175": [1.08, -3.59, 0.14], "Si174": [2.06, -0.17, -3.38], "Si149": [2.27, -2.79, -1.68], "Si169": [-0.19, 3.97, 0.15], "Si22": [2.86, -1.01, 2.6]}, "PBEsol's initial-state changes of the near atoms' lines, with no hole, eV": {"Si10 2p": 0.21, "Si11 2p": 0.02, "Si20 2p": 0.13, "Si6 2p": -0.02, "O185 1s": 0.07, "O137 1s": 0.0, "O138 1s": 0.0, "O178 1s": -0.03, "O227 1s": -0.03, "Si27 2p": 0.08, "Si29 2p": 0.02, "O217 1s": 0.0, "Si175 2p": -0.02, "Si174 2p": 0.0, "Si149 2p": 0.02, "Si169 2p": 0.0, "Si22 2p": 0.01}}, {"charge": "−1", "net_spin_moment_mu_B": 0, "Fermi levels at which our DFT code's HSE06 has it lowest of the charges that stayed at the defect, in eV over the valence edge of Si where that layer comes nearest, in a gap of 1.13 eV": [1.12, 1.13], "place": "0.9 Å into the Si from interface 2", "atoms_with_a_hole": [{"atom": "Si10", "which": "0.0 Å from the defect's centre", "place": "0.9 Å into the Si from interface 2", "bonds_angstrom": {"Si11": 2.348, "Si20": 2.354, "Si6": 2.409}, "bond_angles_degrees": [97, 101, 107], "iao_charge": -0.38, "Si 2p shift, eV": {"HSE06": -1.53, "r²SCAN": -1.49, "PBEsol": -1.3}, "parts_of_PBEsol's_shift_eV": {"initial_state": -1.31, "final_state": 0.01}, "change_eV": {"HSE06": -1.7, "r²SCAN": -1.67, "PBEsol": -1.43}, "parts_of_PBEsol's_change_eV": {"initial_state": -1.1, "final_state": -0.33}, "size_check_eV": -0.01}, {"atom": "O227", "which": "3.4 Å from the defect's centre", "place": "1.3 Å into the amorphous SiO₂ from interface 2", "bonds_angstrom": {"Si156": 1.609, "Si6": 1.663}, "bond_angles_degrees": [148], "iao_charge": -0.91, "O 1s shift, eV": {"HSE06": -1.06, "r²SCAN": -1.03, "PBEsol": -0.96}, "parts_of_PBEsol's_shift_eV": {"initial_state": -0.38, "final_state": -0.58}, "change_eV": {"HSE06": -0.75, "r²SCAN": -0.72, "PBEsol": -0.65}, "parts_of_PBEsol's_change_eV": {"initial_state": -0.6, "final_state": -0.05}, "size_check_eV": -0.02}], "near_atoms_angstrom": {"Si10": [0.0, 0.0, 0.0], "Si11": [0.66, -1.62, 1.57], "Si20": [-0.31, 1.76, 1.54], "Si6": [-2.19, -0.82, -0.58], "O185": [1.71, -1.46, -2.07], "O178": [-1.43, 2.1, -2.03], "O227": [-2.27, -1.15, -2.21], "O217": [0.61, 0.8, -3.28], "O137": [-3.45, 0.15, -0.17], "O138": [-2.73, -2.21, 0.09], "Si174": [1.85, -0.27, -3.16], "Si175": [0.86, -3.64, 0.41], "Si27": [-2.25, 1.41, 2.75], "Si125": [-0.29, 2.16, -3.19], "Si149": [2.07, -2.93, -1.44], "Si169": [-0.4, 3.83, 0.45], "Si29": [-1.03, -2.31, 2.98]}, "PBEsol's initial-state changes of the near atoms' lines, with no hole, eV": {"Si10 2p": -1.1, "Si11 2p": -0.5, "Si20 2p": -0.44, "Si6 2p": -0.61, "O185 1s": -0.39, "O178 1s": -0.38, "O227 1s": -0.6, "O217 1s": -0.38, "O137 1s": -0.49, "O138 1s": -0.5, "Si174 2p": -0.32, "Si175 2p": -0.38, "Si27 2p": -0.39, "Si125 2p": -0.33, "Si149 2p": -0.33, "Si169 2p": -0.34, "Si29 2p": -0.44}}], "agreement_of_the_functionals_on_the_changes": {"margin": 0.1, "all methods": {"on_each_atom's_sign": {"agree": 3, "disagree": 0, "too_close_to_tell": 1}, "on_each_pair's_order": {"agree": 6, "disagree": 0}}, "r²SCAN against HSE06": {"on_each_atom's_sign": {"agree": 3, "disagree": 0, "too_close_to_tell": 1}, "on_each_pair's_order": {"agree": 6, "disagree": 0}, "mean_difference": -0.0125, "mean_absolute_difference_as_percent_of_the_mean_size": 5.7, "mean_absolute_difference_in_changes_between_atoms_as_percent_of_their_mean_size": 6.2}, "PBEsol against HSE06": {"on_each_atom's_sign": {"agree": 3, "disagree": 0, "too_close_to_tell": 1}, "on_each_pair's_order": {"agree": 6, "disagree": 0}, "mean_difference": 0.05, "mean_absolute_difference_as_percent_of_the_mean_size": 18.1, "mean_absolute_difference_in_changes_between_atoms_as_percent_of_their_mean_size": 19.2}}, "median minutes for one hole on 32 CPUs, with each functional starting from the last one's orbitals": {"PBEsol": 4.5, "r²SCAN": 5.7, "HSE06": 21.4}, "run_times": ["single points of the ground state in VASP, in PBEsol, then r²SCAN, then HSE06, 4 runs (256 to 257 atoms): 2,164 to 6,511 s each on 32 vCPUs (AMD EPYC, Intel Xeon).", "single points with a core hole in VASP, in PBEsol, then r²SCAN, then HSE06, 13 runs (256 to 257 atoms): 1,223 to 2,959 s each on 32 vCPUs (AMD EPYC, Intel Xeon).", "single points with a core hole in VASP, in PBEsol, then r²SCAN, 2 runs (256 atoms): 688 to 770 s each on 32 vCPUs (AMD EPYC)."]}